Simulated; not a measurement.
{"series": "Wet etching by H₂SO₄, with 3 further water molecules: Si–OSi(OH)₃, with OH or F on the centre", "what_changes": "the number of F groups on the centre", "about": "These values are gathered from the members' own records, and the series may have further members that aren't given here. A pair of members is compared in the methods that have both. The methods disagree on it if two put it in opposite orders, each by more than any stated margin, and it's otherwise too close to tell if one is within that margin. Signs are counted likewise. A percentage is null where the mean size is within the margin. Agreement between methods doesn't show that they're right.", "quantities": [{"quantity": "the free-energy barrier at 25 °C, in kJ/mol, as the largest rise from the separate reactants, their complex or an intermediate", "methods_and_checks": ["Each cluster is a free molecule, whose name gives the bond that breaks after a dash, or as atoms 1 and 2 of its SMILES, and one step's rate isn't a film's etch rate. The functionals' values are def2-TZVPD single points by PySCF 2.15.1, in SMD water unless another continuum is named, on B3LYP-D4's structures, which a learned potential proposed, and with B3LYP-D4's vibrations. Any CCSD(T) is Psi4 1.11's DLPNO, with MP2's correction to the basis limit and ωB97M-V's solvation. The separate reactants are the cluster alone, and the etchant with its waters, each at 1 mol/L but for water, which is pure. Every method's barrier is along the path whose top is the lowest found by ωB97M-V, though it may start from a minimum beside that path, and every method's highest free energy is on that same path, which needn't be the lowest by the other methods. These calculations missed their check against measurements. ωB97M-V's barriers are 13 kJ/mol (17%) off on average for molecules in water, and order 49 of 53 clearly different pairs rightly, but its differences are about as far off as the measured ones are large. Against films' etch rates it's 27 kJ/mol (30%) off for Si, Ge and their compounds, and 44 (54%) too low for metals' oxides. It orders only 24 of 35 clear pairs of films rightly, and wrongly makes nitride faster than silica in dilute HF, and Ge slower than Si in H₂O₂.", "The etchant's parts start together, and the cost of bringing them together from a dilute bath is left out."], "members": [{"member": "Si(OH)₃–OSi(OH)₃", "note": "Associative. Its zero leaves out the coming together of HSO₄⁻ and H₃O⁺ from a dilute bath, whose free energy is +21 kJ/mol by ωB97M-V at 1 mol/L, from three waters round each.", "ωB97M-V": 63.5, "PBE0-D3(BJ)": 61.6, "r²SCAN-D4": 55.0, "LC-ωPBE-D3(BJ)": 62.5, "ωB97M-V in C-PCM": 66.1}, {"member": "Si(OH)₂F–OSi(OH)₃", "note": "Associative. Its zero leaves out the coming together of HSO₄⁻ and H₃O⁺ from a dilute bath, whose free energy is +21 kJ/mol by ωB97M-V at 1 mol/L, from three waters round each.", "ωB97M-V": 71.2, "PBE0-D3(BJ)": 71.5, "r²SCAN-D4": 67.8, "LC-ωPBE-D3(BJ)": 73.3, "ωB97M-V in C-PCM": 71.7}, {"member": "SiF₃–OSi(OH)₃", "note": "Associative. Its zero leaves out the coming together of HSO₄⁻ and H₃O⁺ from a dilute bath, whose free energy is +21 kJ/mol by ωB97M-V at 1 mol/L, from three waters round each.", "ωB97M-V": 58.3, "PBE0-D3(BJ)": 64.1, "r²SCAN-D4": 57.9, "LC-ωPBE-D3(BJ)": 60.6, "ωB97M-V in C-PCM": 62.3}], "agreement": {"margin": 4.0, "all methods": {"on_each_member's_sign": {"agree": 3, "disagree": 0}, "on_each_pair's_order": {"agree": 2, "disagree": 0, "too_close_to_tell": 1}}, "PBE0-D3(BJ) against ωB97M-V": {"on_each_member's_sign": {"agree": 3, "disagree": 0}, "on_each_pair's_order": {"agree": 2, "disagree": 0, "too_close_to_tell": 1}, "mean_difference": 1.4, "mean_absolute_difference_as_percent_of_the_mean_size": 4.1, "mean_absolute_difference_in_changes_between_members_as_percent_of_their_mean_size": 59.7}, "r²SCAN-D4 against ωB97M-V": {"on_each_member's_sign": {"agree": 3, "disagree": 0}, "on_each_pair's_order": {"agree": 2, "disagree": 0, "too_close_to_tell": 1}, "mean_difference": -4.1, "mean_absolute_difference_as_percent_of_the_mean_size": 6.4, "mean_absolute_difference_in_changes_between_members_as_percent_of_their_mean_size": 62.8}, "LC-ωPBE-D3(BJ) against ωB97M-V": {"on_each_member's_sign": {"agree": 3, "disagree": 0}, "on_each_pair's_order": {"agree": 2, "disagree": 0, "too_close_to_tell": 1}, "mean_difference": 1.13, "mean_absolute_difference_as_percent_of_the_mean_size": 2.8, "mean_absolute_difference_in_changes_between_members_as_percent_of_their_mean_size": 25.6}, "ωB97M-V in C-PCM against ωB97M-V": {"on_each_member's_sign": {"agree": 3, "disagree": 0}, "on_each_pair's_order": {"agree": 2, "disagree": 0, "too_close_to_tell": 1}, "mean_difference": 2.37, "mean_absolute_difference_as_percent_of_the_mean_size": 3.7, "mean_absolute_difference_in_changes_between_members_as_percent_of_their_mean_size": 27.1}}}, {"quantity": "the path's highest free energy above the separate reactants at 25 °C, in kJ/mol", "methods_and_checks": ["Each cluster is a free molecule, whose name gives the bond that breaks after a dash, or as atoms 1 and 2 of its SMILES, and one step's rate isn't a film's etch rate. The functionals' values are def2-TZVPD single points by PySCF 2.15.1, in SMD water unless another continuum is named, on B3LYP-D4's structures, which a learned potential proposed, and with B3LYP-D4's vibrations. Any CCSD(T) is Psi4 1.11's DLPNO, with MP2's correction to the basis limit and ωB97M-V's solvation. The separate reactants are the cluster alone, and the etchant with its waters, each at 1 mol/L but for water, which is pure. Every method's barrier is along the path whose top is the lowest found by ωB97M-V, though it may start from a minimum beside that path, and every method's highest free energy is on that same path, which needn't be the lowest by the other methods. These calculations missed their check against measurements. ωB97M-V's barriers are 13 kJ/mol (17%) off on average for molecules in water, and order 49 of 53 clearly different pairs rightly, but its differences are about as far off as the measured ones are large. Against films' etch rates it's 27 kJ/mol (30%) off for Si, Ge and their compounds, and 44 (54%) too low for metals' oxides. It orders only 24 of 35 clear pairs of films rightly, and wrongly makes nitride faster than silica in dilute HF, and Ge slower than Si in H₂O₂.", "The etchant's parts start together, and the cost of bringing them together from a dilute bath is left out."], "members": [{"member": "Si(OH)₃–OSi(OH)₃", "ωB97M-V": 63.5, "PBE0-D3(BJ)": 61.6, "r²SCAN-D4": 55.0, "LC-ωPBE-D3(BJ)": 62.5, "ωB97M-V in C-PCM": 66.1}, {"member": "Si(OH)₂F–OSi(OH)₃", "ωB97M-V": 71.2, "PBE0-D3(BJ)": 70.9, "r²SCAN-D4": 67.8, "LC-ωPBE-D3(BJ)": 73.3, "ωB97M-V in C-PCM": 71.7}, {"member": "SiF₃–OSi(OH)₃", "ωB97M-V": 58.3, "PBE0-D3(BJ)": 64.1, "r²SCAN-D4": 57.9, "LC-ωPBE-D3(BJ)": 60.6, "ωB97M-V in C-PCM": 62.3}], "agreement": {"margin": 4.0, "all methods": {"on_each_member's_sign": {"agree": 3, "disagree": 0}, "on_each_pair's_order": {"agree": 2, "disagree": 0, "too_close_to_tell": 1}}, "PBE0-D3(BJ) against ωB97M-V": {"on_each_member's_sign": {"agree": 3, "disagree": 0}, "on_each_pair's_order": {"agree": 2, "disagree": 0, "too_close_to_tell": 1}, "mean_difference": 1.2, "mean_absolute_difference_as_percent_of_the_mean_size": 4.1, "mean_absolute_difference_in_changes_between_members_as_percent_of_their_mean_size": 59.7}, "r²SCAN-D4 against ωB97M-V": {"on_each_member's_sign": {"agree": 3, "disagree": 0}, "on_each_pair's_order": {"agree": 2, "disagree": 0, "too_close_to_tell": 1}, "mean_difference": -4.1, "mean_absolute_difference_as_percent_of_the_mean_size": 6.4, "mean_absolute_difference_in_changes_between_members_as_percent_of_their_mean_size": 62.8}, "LC-ωPBE-D3(BJ) against ωB97M-V": {"on_each_member's_sign": {"agree": 3, "disagree": 0}, "on_each_pair's_order": {"agree": 2, "disagree": 0, "too_close_to_tell": 1}, "mean_difference": 1.13, "mean_absolute_difference_as_percent_of_the_mean_size": 2.8, "mean_absolute_difference_in_changes_between_members_as_percent_of_their_mean_size": 25.6}, "ωB97M-V in C-PCM against ωB97M-V": {"on_each_member's_sign": {"agree": 3, "disagree": 0}, "on_each_pair's_order": {"agree": 2, "disagree": 0, "too_close_to_tell": 1}, "mean_difference": 2.37, "mean_absolute_difference_as_percent_of_the_mean_size": 3.7, "mean_absolute_difference_in_changes_between_members_as_percent_of_their_mean_size": 27.1}}}, {"quantity": "the free energy of the whole reaction with the neutral reagent, between separate molecules with no explicit water at 25 °C, in kJ/mol", "methods_and_checks": ["Each cluster is a free molecule, whose name gives the bond that breaks after a dash, or as atoms 1 and 2 of its SMILES, and one step's rate isn't a film's etch rate. The functionals' values are def2-TZVPD single points by PySCF 2.15.1, in SMD water unless another continuum is named, on B3LYP-D4's structures, which a learned potential proposed, and with B3LYP-D4's vibrations. Any CCSD(T) is Psi4 1.11's DLPNO, with MP2's correction to the basis limit and ωB97M-V's solvation. The separate reactants are the cluster alone, and the etchant with its waters, each at 1 mol/L but for water, which is pure.", "Against eight measured equilibria, ωB97M-V's net reactions are 28 kJ/mol (109%) too favourable for the four in which HF replaces a borate's OH, and 6 (47%) off on average for the rest."], "members": [{"member": "Si(OH)₃–OSi(OH)₃", "ωB97M-V": 14.4, "PBE0-D3(BJ)": 14.5, "r²SCAN-D4": 14.3, "LC-ωPBE-D3(BJ)": 14.8, "CCSD(T)": 14.8, "ωB97M-V in C-PCM": 15.3}, {"member": "Si(OH)₂F–OSi(OH)₃", "ωB97M-V": 27.6, "PBE0-D3(BJ)": 27.9, "r²SCAN-D4": 27.7, "LC-ωPBE-D3(BJ)": 27.6, "CCSD(T)": 28.1, "ωB97M-V in C-PCM": 28.4}, {"member": "SiF₃–OSi(OH)₃", "ωB97M-V": 48.9, "PBE0-D3(BJ)": 49.6, "r²SCAN-D4": 48.2, "LC-ωPBE-D3(BJ)": 50.3, "CCSD(T)": 49.7, "ωB97M-V in C-PCM": 48.7}], "agreement": {"margin": 4.0, "all methods": {"on_each_member's_sign": {"agree": 3, "disagree": 0}, "on_each_pair's_order": {"agree": 3, "disagree": 0}}, "PBE0-D3(BJ) against ωB97M-V": {"on_each_member's_sign": {"agree": 3, "disagree": 0}, "on_each_pair's_order": {"agree": 3, "disagree": 0}, "mean_difference": 0.367, "mean_absolute_difference_as_percent_of_the_mean_size": 1.2, "mean_absolute_difference_in_changes_between_members_as_percent_of_their_mean_size": 1.7}, "r²SCAN-D4 against ωB97M-V": {"on_each_member's_sign": {"agree": 3, "disagree": 0}, "on_each_pair's_order": {"agree": 3, "disagree": 0}, "mean_difference": -0.233, "mean_absolute_difference_as_percent_of_the_mean_size": 1.0, "mean_absolute_difference_in_changes_between_members_as_percent_of_their_mean_size": 2.3}, "LC-ωPBE-D3(BJ) against ωB97M-V": {"on_each_member's_sign": {"agree": 3, "disagree": 0}, "on_each_pair's_order": {"agree": 3, "disagree": 0}, "mean_difference": 0.6, "mean_absolute_difference_as_percent_of_the_mean_size": 2.0, "mean_absolute_difference_in_changes_between_members_as_percent_of_their_mean_size": 4.1}, "CCSD(T) against ωB97M-V": {"on_each_member's_sign": {"agree": 3, "disagree": 0}, "on_each_pair's_order": {"agree": 3, "disagree": 0}, "mean_difference": 0.567, "mean_absolute_difference_as_percent_of_the_mean_size": 1.9, "mean_absolute_difference_in_changes_between_members_as_percent_of_their_mean_size": 1.2}, "ωB97M-V in C-PCM against ωB97M-V": {"on_each_member's_sign": {"agree": 3, "disagree": 0}, "on_each_pair's_order": {"agree": 3, "disagree": 0}, "mean_difference": 0.5, "mean_absolute_difference_as_percent_of_the_mean_size": 2.1, "mean_absolute_difference_in_changes_between_members_as_percent_of_their_mean_size": 3.2}}}]}